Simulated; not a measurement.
{"formula": "In2SiF6", "space_group": "Fm-3m", "property": "relaxed structure and formation energy", "method": {"name": "r²SCAN", "program": "dft", "known_error": "On oxides and halides in our tests, it missed measured formation enthalpies by 0.07 eV per atom and volumes by 1% on average. Its competing phases and elements may have used any of our builds. Put on one zero, their energies agreed within 0.13 meV per atom in nine of ten, but about one magnetic run in fifty ended in another state."}, "notes": ["A learned potential took the relaxation's first steps, and DFT finished it. No distortion of lower symmetry was looked for, except any that an order of spins or orbitals brings, so the crystal may be unstable against one.", "The hull is built from a list of measured and predicted phases of these elements, in the same method. Most of those were relaxed by a learned potential and then loosely by DFT, which in a few left the potential's cell as it was.", "The formation energy is relative to tetragonal In, diamond Si and F₂ molecules.", "The gap of a halide in r²SCAN is typically 25 to 35% too narrow, by our tests."], "structure": {"cell": {"a": 8.439}, "sites": [["In", "8c", 0.25, 0.25, 0.25], ["Si", "4a", 0, 0, 0], ["F", "24e", 0.2014, 0, 0]], "relaxed_in": "r²SCAN", "before_relaxation": {"source": "a calculated one, made by putting other elements into a structure from the Materials Project or the Crystallography Open Database and relaxing it with the learned potential PET-OMat", "space_group": "Fm-3m", "cell": {"a": 8.608}, "sites": [["In", "8c", 0.25, 0.25, 0.25], ["Si", "4a", 0, 0, 0], ["F", "24e", 0.2002, 0, 0]]}}, "values": {"formation_energy_eV_per_atom": -2.735, "energy_above_hull_meV_per_atom": 23, "cohesive_energy_eV_per_atom": 4.37, "band_gap_eV": 4.09, "gap_is_direct": true, "least_direct_gap_eV": 4.09, "density_g_per_cm3": 4.11, "volume_Å3_per_atom": 16.69, "magnetic_order": "none", "dimensions_of_bonding": 3, "is_polar": false, "nearest_neighbours_Å": {"Si–F": 1.7, "In–F": 3.01}, "neighbours": {"In": "12 F at 3.01 Å [distorted InF₁₂ cuboctahedron]", "Si": "6 F at 1.70 Å [SiF₆ octahedron]", "F": "1 Si at 1.70 Å and 4 In at 3.01 Å"}, "shortest_distances_of_other_pairs_Å": {"In–Si": 3.65}, "lowest_mixture_of_other_formulas": [{"formula": "SiF4", "space_group": "I-43m", "share_of_atoms": 0.556, "formation_energy_eV_per_atom": -3.381, "structure_is_from": "the Materials Project"}, {"formula": "InF2", "space_group": "C2/c", "share_of_atoms": 0.333, "formation_energy_eV_per_atom": -2.498, "structure_is_from": "Alexandria"}, {"formula": "In", "share_of_atoms": 0.111}], "energy_above_that_mixture_meV_per_atom": -24}, "notes_on_the_results": {"notes": ["Through its 12 F, In shares faces with 6 In and 4 Si, and corners with 12 In. Through its 6 F, Si shares faces with 8 In.", "The crystal lies 23 meV per atom above another structure of this formula, one built by analogy with a form of In₂TiF₆, in space group Fmmm. That structure has a formation energy of −2.758 eV per atom and 16.7 Å³ per atom, and is listed with 9 atoms in its primitive cell. On its own mesh of k-points, that structure's gap is 3.1 eV in r²SCAN.", "The relaxed crystal is itself among the listed phases, one built by analogy with a form of Tl₂SiF₆.", "No moments survive from a start with parallel spins.", "The band gap is direct, at X."]}, "run_times": {"relaxation_and_ground_state": ["The learned potential PET-MAD, first guess at the structure, which DFT may not use (9 atoms): 12 s on 4 vCPUs (Intel Xeon).", "r²SCAN single point (9 atoms, 4×4×4 k-mesh, spin-polarised): 9 s on 4 vCPUs (Intel Xeon Platinum 8375C).", "r²SCAN relaxation, 2 runs (9 atoms): 4 s (4×4×4 k-mesh, 6 steps) and 7 s (7×7×7 k-mesh, 2 steps) on 4 vCPUs.", "r²SCAN single point with band energies, 3 runs (9 atoms, 4×4×4 k-mesh): from 3 s (bands at 26 k-points) to 8 s (bands at 33 k-points) on 4 vCPUs (AMD EPYC), summing to 15 s.", "Together these used 3.1 vCPU-minutes."]}}